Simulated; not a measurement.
{"formula": "Ba2Ag2SeSF2", "space_group": "P4mm", "property": "orbital make-up of the electronic states", "method": {"name": "r²SCAN, with Löwdin's projections of the states", "program": "our DFT code", "known_error": "In our tests on 61 crystals, our DFT code and VASP agreed within 0.05 eV on a centre and 1 point on a share nine times in ten, but another choice of orbitals often changes a share by 10 to 60% of itself, and typically moves a centre by 0.1 eV, or by 0.3 for an early metal's d and 0.7 for a metal's p."}, "notes": ["Our DFT code projects the states on free atoms' orbitals, made orthogonal by Löwdin's method, and our own script averages over energy, so counts and shares are approximate.", "A shell's centre is the mean energy of the middle 80% of its filled states, over all its element's atoms, and its marks are the means around their 10% and 90% points. Its count includes its share of the bonds, so a formally empty shell has one too.", "What a shell has below the lowest energy that is counted, as in the 2s bands of N, O and F, is left out, so its count can be short.", "Energies are from the valence-band top, and states are counted down to −12 eV, or −17 for Ba 5p. A shell may have gaps between its marks, so its centre is a mean and needn't be a level. Weight in a distant band can pull a mark far out, and the centre too.", "The shares of the highest filled and the lowest empty state are means over any states that are degenerate with them. Those within 0.3 eV can differ, since a flatter band nearby can outweigh that state.", "The empty d shell of Ba is projected on for the shares, and not for the counts.", "The d shell of Ba is wide enough to take in part of the neighbours' states, so its weight in the filled states can be too high.", "These states are calculated without spin–orbit coupling, which would split Ba 5p and Se 4p.", "The remaining notes are on the crystal's structure and ground state.", "r²SCAN puts Cu's and Ag's filled d levels too high, so such a compound's gap is typically 0.6 to 1.1 eV too narrow, and can close."], "caution": "Some of these results are doubtful; see the notes after them.", "structure": {"cell": {"a": 4.297, "c": 9.445}, "sites": [["Ag", "2c", 0.5, 0, 0], ["Ba", "1a", 0, 0, 0.3258], ["Ba", "1b", 0.5, 0.5, 0.6508], ["Se", "1a", 0, 0, 0.8144], ["S", "1b", 0.5, 0.5, 0.1718], ["F", "2c", 0.5, 0, 0.4889]], "relaxed_in": "r²SCAN", "starting_structure": "a calculated one from the Open Quantum Materials Database"}, "values": {"filled_shells": {"Ag 4d": {"electrons_per_atom": 9.9, "centre_eV": -3.48, "lower_mark_eV": -4.5, "upper_mark_eV": -1.7}, "Ba 5p": {"electrons_per_atom": 6.0, "centre_eV": -12.32, "lower_mark_eV": -12.9, "upper_mark_eV": -11.2}, "Se 4p": {"electrons_per_atom": 5.1, "centre_eV": -2.08, "lower_mark_eV": -4.4, "upper_mark_eV": -0.5}, "S 3p": {"electrons_per_atom": 5.2, "centre_eV": -2.28, "lower_mark_eV": -4.5, "upper_mark_eV": -0.6}, "F 2p": {"electrons_per_atom": 5.7, "centre_eV": -4.83, "lower_mark_eV": -5.2, "upper_mark_eV": -4.4}}, "shares_within_0.3_eV_of_the_valence_band_top_percent": {"Se 4p": 41, "S 3p": 29, "Ag 4d": 22, "Ba 5d": 5, "F 2p": 1, "the rest": 3}, "shares_within_0.3_eV_of_the_conduction_band_bottom_percent": {"S 3p": 12, "Se 4p": 11, "Ba 5d": 2, "F 2p": 1, "the rest": 73}, "shares_of_the_highest_filled_state_percent": {"Se 4p": 43, "S 3p": 31, "Ag 4d": 22, "Ba 5d": 3, "F 2p": 1, "the rest": 2}, "shares_of_the_lowest_empty_state_percent": {"S 3p": 10, "Se 4p": 10, "Ba 5d": 1, "the rest": 79}}, "ground_state": {"method": "r²SCAN", "program": "our DFT code", "energy_above_hull_meV_per_atom": 2, "magnetic_order": "none"}, "notes_on_the_results": {"notes": ["The highest energy at which Ba 5p holds most of the states is −11.77 eV, with no empty range between that and the next filled states.", "The rest of the states lies in shells that aren't named, such as most elements' outer s, or in no orbital, as between the atoms. At the conduction-band bottom it is so large that the named shells are a poor description. Most metals' empty p shells aren't projected on, so their neighbours' counts and shares take in part of that weight."]}, "run_times": {"this_property": ["Our DFT code, r²SCAN single point with density of states, 2 runs (8 atoms, 108 k-points, 1,014-point k-mesh for the density of states): 16 to 19 s each on 16 vCPUs (AMD EPYC).", "Of these, the runs added for the analysis of the shells (methods run: r²SCAN) used 4.3 vCPU-minutes.", "Of these, the runs added for the analysis of the band edges (methods run: r²SCAN) used 5.1 vCPU-minutes.", "A calculation may also rest on runs that weren't added for it."]}}